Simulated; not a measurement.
{"material": "amorphous Be₂Ta₂O₇ on GaN", "family": "amorphous insulators on GaN and silicon carbide", "design": {"channel": "GaN", "host": "Ta", "guest": "Be", "share": 0.5, "nitrogen": 0}, "what": "one cell of amorphous Be₂Ta₂O₇", "formula": "Be20Ta20O70", "method": "Quenched from the melt with the learned potential PET-MAD, which also gave the vibrations, and relaxed with its cell in r²SCAN (our DFT code). The gap with vibrations is from one snapshot, so its difference from the gap at rest is noisy. A gap is at Γ. It passes over one filled level for every 20 anions, and up to as many empty ones that are spread over fewer than ten atoms. The optical permittivity is from r²SCAN in VASP.", "check_against_measurements": {"summary": "Barriers for holes were compared with 18 photoemission values from three groups, mostly of simple oxides on GaN. A change of insulator within one group's values was 0.63 eV off, against 1.03 eV for predicting no change, but among the metal oxides alone it was hardly better than predicting no change. Barriers for electrons failed the same check (1.6 eV off, no better than no change), and oxynitrides, the interface's own dipole and the other properties are unchecked.", "properties": {"barrier for holes": {"bar": "missed, with an error in a change of 0.63 eV, where 0.5 was allowed and predicting no change gives 1.03", "least_change_taken_as_resolved": "0.65 eV"}}, "failed": {"barrier for electrons": "an error in a change of 1.63 eV, against a bar of 0.50 and 1.60 for predicting no change"}}, "known_limit": "Against 12 measured cases on GaN and SiC, ten of this method's conduction edges were within about 0.8 eV, as often high as low. MgO's was about 3 eV too low, and that of an oxide of Al and Ti 1.5 eV too high. So a change in the barrier for electrons between insulators was no better than predicting none.", "caveats": ["By our own rule, a cell is partly crystallised if its cations' strongest Bragg peak is over half a perfect crystal's. Glassy ones have 0.15 to 0.4 of it, and some lie between.", "The hybrid's gaps of these glasses can miss those of real films by about 2 eV either way. Silica's is 9.9 eV against a measured 8.9 (Afanas'ev and Stesmans, 2000), and MgO's barriers on GaN are 2.3 eV for holes and 0.1 for electrons, against a measured 1.2 and 2.8 (Supardan and colleagues, 2019)."], "quench_ps": 14.7, "partly_crystallised": false, "density_g_cm3": 5.588, "optical_permittivity_zz": 3.366, "gap_ev": {"r2scan": 4.167, "hse06": 5.288, "dielectric_dependent_pbe0": 6.513, "dielectric_dependent_pbe0_with_vibrations": 6.154}, "cations": {"Be": {"anions_around": 3.35, "median_bond_angstrom": 1.579}, "Ta": {"anions_around": 5.55, "median_bond_angstrom": 1.965}}, "largest_force_left_ev_angstrom": 0.022, "structure_from_learned_potential": {"lattice_angstrom": [[11.337, 0.0, 0.0], [0.0, 11.337, 0.0], [0.0, 0.0, 11.337]], "sites_fractional": [["Be", 0.1088, 0.3533, 0.0253], ["O", 0.6435, 0.418, 0.4301], ["O", 0.3801, 0.618, 0.7731], ["Ta", 0.7365, 0.6083, 0.0562], ["O", 0.5279, 0.162, 0.0669], ["Ta", 0.0349, 0.877, 0.309], ["O", 0.8977, 0.0315, 0.7537], ["O", 0.8514, 0.5603, 0.4178], ["Ta", 0.144, 0.1048, 0.9205], ["O", 0.9951, 0.83, 0.7001], ["O", 0.2859, 0.0674, 0.0119], ["O", 0.7028, 0.8321, 0.3693], ["O", 0.1683, 0.97, 0.3322], ["Ta", 0.869, 0.0702, 0.917], ["O", 0.9909, 0.1844, 0.9079], ["Be", 0.7191, 0.5303, 0.4243], ["O", 0.1881, 0.5074, 0.3349], ["Ta", 0.3073, 0.4758, 0.2008], ["O", 0.76, 0.464, 0.9915], ["O", 0.8361, 0.8884, 0.9459], ["Ta", 0.2964, 0.5266, 0.6439], ["O", 0.4571, 0.511, 0.5715], ["O", 0.7923, 0.7304, 0.5623], ["Ta", 0.4568, 0.2542, 0.6849], ["O", 0.1002, 0.7296, 0.3671], ["Be", 0.2347, 0.778, 0.1293], ["O", 0.0572, 0.7353, 0.9053], ["Be", 0.1848, 0.0503, 0.4686], ["O", 0.7666, 0.2833, 0.1297], ["Ta", 0.0236, 0.6669, 0.744], ["O", 0.5721, 0.8108, 0.6071], ["O", 0.5944, 0.7304, 0.0702], ["Ta", 0.3818, 0.2076, 0.0108], ["Be", 0.7483, 0.6141, 0.7799], ["Ta", 0.6233, 0.9577, 0.6434], ["O", 0.6359, 0.9628, 0.0457], ["Be", 0.8409, 0.3681, 0.0527], ["Be", 0.8801, 0.5688, 0.2861], ["O", 0.1577, 0.5693, 0.7504], ["O", 0.9767, 0.3862, 0.0572], ["O", 0.9564, 0.0556, 0.2995], ["O", 0.7305, 0.1535, 0.9328], ["Be", 0.1262, 0.6211, 0.2795], ["O", 0.5189, 0.9606, 0.3407], ["O", 0.1196, 0.9812, 0.5775], ["Ta", 0.944, 0.1866, 0.4015], ["Be", 0.8873, 0.6423, 0.5192], ["O", 0.3334, 0.36, 0.7012], ["O", 0.3397, 0.8578, 0.1944], ["O", 0.1345, 0.1837, 0.4412], ["Be", 0.6815, 0.305, 0.3686], ["Be", 0.8563, 0.0049, 0.2087], ["O", 0.4393, 0.5552, 0.1208], ["Be", 0.6505, 0.945, 0.315], ["O", 0.8587, 0.0724, 0.0886], ["O", 0.2484, 0.6441, 0.5411], ["Be", 0.1984, 0.9634, 0.6909], ["O", 0.4277, 0.2163, 0.8529], ["O", 0.259, 0.6513, 0.1976], ["O", 0.6562, 0.5862, 0.685], ["O", 0.044, 0.9752, 0.9691], ["Ta", 0.6907, 0.1416, 0.1114], ["Ta", 0.1541, 0.3539, 0.4141], ["O", 0.9352, 0.8764, 0.45], ["O", 0.3748, 0.1345, 0.2534], ["O", 0.678, 0.9478, 0.7959], ["O", 0.1813, 0.4202, 0.5584], ["O", 0.0025, 0.5748, 0.2243], ["Ta", 0.4371, 0.2745, 0.3411], ["Be", 0.659, 0.686, 0.5847], ["O", 0.4359, 0.4485, 0.3352], ["O", 0.1935, 0.0743, 0.7721], ["O", 0.7929, 0.2367, 0.3923], ["O", 0.5778, 0.3559, 0.6946], ["O", 0.7588, 0.5724, 0.215], ["Ta", 0.654, 0.8515, 0.9344], ["O", 0.6203, 0.6241, 0.4557], ["Be", 0.6132, 0.7321, 0.3753], ["Be", 0.1262, 0.6722, 0.4924], ["O", 0.7079, 0.688, 0.8912], ["Be", 0.0348, 0.4835, 0.1333], ["O", 0.259, 0.8542, 0.747], ["Be", 0.5262, 0.5045, 0.4437], ["O", 0.4307, 0.2532, 0.5013], ["O", 0.8818, 0.6815, 0.0469], ["O", 0.5216, 0.0896, 0.649], ["O", 0.1688, 0.4537, 0.1016], ["Ta", 0.3612, 0.9849, 0.3181], ["O", 0.1947, 0.2627, 0.9702], ["O", 0.1053, 0.8174, 0.144], ["Ta", 0.9494, 0.9643, 0.6114], ["O", 0.5884, 0.242, 0.2862], ["O", 0.3104, 0.7528, 0.0037], ["O", 0.4952, 0.8355, 0.8656], ["O", 0.3217, 0.0223, 0.4717], ["Ta", 0.443, 0.7169, 0.1525], ["O", 0.8845, 0.5927, 0.7728], ["O", 0.9388, 0.1267, 0.5514], ["Be", 0.7926, 0.8375, 0.4733], ["O", 0.7672, 0.9626, 0.5599], ["O", 0.0165, 0.6434, 0.5689], ["Be", 0.5681, 0.4894, 0.6574], ["O", 0.9076, 0.8725, 0.1922], ["O", 0.9974, 0.3482, 0.3646], ["O", 0.7232, 0.0374, 0.2478], ["Ta", 0.9789, 0.8185, 0.0236], ["O", 0.2685, 0.3167, 0.2938], ["O", 0.504, 0.7199, 0.2971], ["Ta", 0.3516, 0.7625, 0.8431], ["O", 0.3775, 0.344, 0.1061]]}, "structure_after_r2scan": {"lattice_angstrom": [[11.27, 0.087, 0.094], [0.087, 11.406, -0.261], [0.094, -0.261, 11.38]], "sites_fractional": [["Be", 0.1076, 0.3501, 0.028], ["O", 0.6458, 0.4205, 0.4172], ["O", 0.3829, 0.6222, 0.769], ["Ta", 0.7389, 0.6105, 0.0519], ["O", 0.527, 0.1582, 0.0637], ["Ta", 0.0348, 0.8765, 0.3081], ["O", 0.8933, 0.0315, 0.7587], ["O", 0.8521, 0.562, 0.4117], ["Ta", 0.1443, 0.0996, 0.9242], ["O", 0.9975, 0.8324, 0.6973], ["O", 0.2936, 0.064, 0.0021], ["O", 0.7039, 0.8311, 0.3707], ["O", 0.1667, 0.9697, 0.336], ["Ta", 0.8679, 0.068, 0.9245], ["O", 0.9893, 0.1805, 0.9195], ["Be", 0.7202, 0.5318, 0.4185], ["O", 0.1817, 0.5071, 0.3347], ["Ta", 0.3075, 0.4733, 0.2009], ["O", 0.7598, 0.461, 0.995], ["O", 0.8369, 0.8872, 0.9457], ["Ta", 0.3001, 0.5305, 0.6381], ["O", 0.4627, 0.5104, 0.5673], ["O", 0.7928, 0.7327, 0.561], ["Ta", 0.4604, 0.2597, 0.6804], ["O", 0.1037, 0.7331, 0.3671], ["Be", 0.2349, 0.772, 0.1301], ["O", 0.0606, 0.7387, 0.8995], ["Be", 0.1811, 0.0529, 0.4734], ["O", 0.7646, 0.2855, 0.1369], ["Ta", 0.0245, 0.671, 0.7374], ["O", 0.5691, 0.8112, 0.6092], ["O", 0.592, 0.7283, 0.0678], ["Ta", 0.3846, 0.2054, 0.0025], ["Be", 0.7503, 0.6176, 0.7734], ["Ta", 0.6194, 0.9574, 0.6487], ["O", 0.6357, 0.9599, 0.0535], ["Be", 0.8381, 0.3666, 0.0586], ["Be", 0.8786, 0.5788, 0.2813], ["O", 0.1605, 0.5749, 0.7442], ["O", 0.9748, 0.3858, 0.0617], ["O", 0.9554, 0.0541, 0.3038], ["O", 0.7288, 0.1521, 0.9434], ["Be", 0.1267, 0.6224, 0.2776], ["O", 0.5184, 0.9582, 0.3471], ["O", 0.118, 0.9819, 0.5789], ["Ta", 0.9419, 0.1857, 0.4096], ["Be", 0.8894, 0.6443, 0.5148], ["O", 0.3364, 0.3662, 0.6982], ["O", 0.3386, 0.8528, 0.1987], ["O", 0.1322, 0.1861, 0.4443], ["Be", 0.684, 0.3031, 0.3608], ["Be", 0.8531, 0.0044, 0.2136], ["O", 0.4403, 0.5494, 0.1228], ["Be", 0.6513, 0.9436, 0.3205], ["O", 0.8547, 0.0713, 0.0967], ["O", 0.2535, 0.6444, 0.5366], ["Be", 0.1966, 0.9606, 0.6908], ["O", 0.4326, 0.2238, 0.8476], ["O", 0.2569, 0.6477, 0.1991], ["O", 0.6593, 0.5883, 0.6786], ["O", 0.046, 0.9729, 0.9742], ["Ta", 0.6875, 0.1437, 0.1237], ["Ta", 0.1506, 0.3547, 0.4113], ["O", 0.9332, 0.8769, 0.4499], ["O", 0.3744, 0.1285, 0.2609], ["O", 0.6717, 0.9493, 0.8017], ["O", 0.1883, 0.4219, 0.5534], ["O", 0.0024, 0.5825, 0.2215], ["Ta", 0.4368, 0.2733, 0.3371], ["Be", 0.6588, 0.6883, 0.5822], ["O", 0.4332, 0.4472, 0.3342], ["O", 0.1892, 0.0734, 0.7726], ["O", 0.7882, 0.2311, 0.3984], ["O", 0.5831, 0.3587, 0.6887], ["O", 0.7593, 0.5892, 0.2114], ["Ta", 0.6518, 0.8525, 0.9343], ["O", 0.6199, 0.6259, 0.4526], ["Be", 0.6154, 0.7308, 0.3729], ["Be", 0.131, 0.6725, 0.4868], ["O", 0.7095, 0.6883, 0.8899], ["Be", 0.0347, 0.4869, 0.1314], ["O", 0.2564, 0.8545, 0.7496], ["Be", 0.5274, 0.5054, 0.4383], ["O", 0.4389, 0.2556, 0.4956], ["O", 0.8871, 0.6789, 0.0395], ["O", 0.5197, 0.0913, 0.6481], ["O", 0.1692, 0.4518, 0.1013], ["Ta", 0.3608, 0.9823, 0.3247], ["O", 0.196, 0.2574, 0.9748], ["O", 0.105, 0.8143, 0.1435], ["Ta", 0.9474, 0.9654, 0.6135], ["O", 0.591, 0.2366, 0.2777], ["O", 0.3095, 0.7454, 0.0059], ["O", 0.4911, 0.8357, 0.8702], ["O", 0.3185, 0.0249, 0.4781], ["Ta", 0.4435, 0.7119, 0.1532], ["O", 0.8867, 0.5961, 0.7652], ["O", 0.9351, 0.125, 0.5561], ["Be", 0.7922, 0.8377, 0.4749], ["O", 0.7648, 0.9613, 0.5662], ["O", 0.0195, 0.643, 0.5614], ["Be", 0.5725, 0.4902, 0.6518], ["O", 0.9058, 0.8727, 0.1931], ["O", 0.9914, 0.3451, 0.3701], ["O", 0.7202, 0.0364, 0.2554], ["Ta", 0.9782, 0.8182, 0.0227], ["O", 0.2675, 0.314, 0.2915], ["O", 0.5062, 0.719, 0.2957], ["Ta", 0.3474, 0.7643, 0.8457], ["O", 0.3789, 0.3391, 0.1078]]}, "run_times": ["r²SCAN and HSE06 on the channel's crystal in our DFT code (4 atoms): 11 s on 16 vCPUs (Intel Xeon).", "melt, quench and vibrations of the glass with PET-MAD, 6 runs (110 atoms): 1,181 to 3,179 s each on 4 vCPUs (AMD EPYC, Intel Xeon).", "r²SCAN relaxation of the glass in our DFT code, 6 runs (110 atoms): 138 to 606 s each on 16 vCPUs (AMD EPYC, Intel Xeon).", "levels of the glass in our DFT code, once with HSE06 and twice with dielectric-dependent PBE0, 6 runs (110 atoms): 315 to 373 s each on 16 vCPUs (AMD EPYC, Intel Xeon).", "melt and quench of the insulator on the channel with PET-MAD, 10 runs (298 atoms): 707 to 2,955 s each on 16 vCPUs (AMD EPYC, Intel Xeon).", "r²SCAN relaxation of the stack in our DFT code, 10 runs (388 atoms): 319 to 701 s each on 16 vCPUs (AMD EPYC, Intel Xeon)."]}